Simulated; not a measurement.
{"formula": "MgZnPdF6", "space_group": "P-31c", "property": "lattice thermal conductivity", "of": {"temperature_K": 300}, "method": {"name": "the phonons' Boltzmann equation with three-phonon, four-phonon and isotope scattering but none by spins, and wave-like tunnelling between branches, on forces from r²SCAN", "program": "The DFT code, phono3py 4.13 and FourPhonon 1.3, with our own scripts for the force constants", "known_error": "In our test of r²SCAN near 300 K on 44 crystals that are bonded in three dimensions, it lay typically 13% above single crystals' measured values and 50% above polycrystals', and one in ten was off by a factor of 2. None of those was a metal or a magnet, or held hydrogen."}, "notes": ["Mg and Zn are ordered here on sites with like surroundings, over which a real sample may mix them at random. The conductivity is the ordered model's. Scattering by disorder is left out, so the disordered alloy's may be several times lower, above all where it mixes unlike masses.", "The conductivity is a mean over directions, for the perfect lattice as it is at 0 K, whether or not that survives to this temperature.", "The force constants were fitted to the forces in 78 randomly displaced supercells, with Born charges found by perturbation theory with PBEsol+U, on the crystal as relaxed in that, with a U of 3.5 eV on Pd.", "The forces are those of the antiferromagnetic state that was calculated, at 0 K. Heat that the spins carry is left out, and so is their scattering of phonons. That scattering would lower the lattice's part, above all where the spins are disordered. In our test at 300 K, MnF₂, MnO and MnTe, and NiO and Fe₂O₃ with a U, came out at 0.7 to 1.4 times their measured conductivities, but Cr₂O₃ at 3.4 times.", "The strongest bonds set the cubic forces' share, which says little of a loosely held atom.", "The carriers' medians are weighted by the heat that each mode carries, and that of the free path needn't be the product of the other two. These medians follow whichever modes still carry the heat, so more scattering can raise them.", "Branches are counted from the lowest at each wavevector.", "The phonons' mesh has 405 wavevectors, and a listed mode's share of the heat is that of all its equivalent wavevectors together. The modes nearest Γ also stand for the longer waves that the mesh misses, so their shares, and those of the lowest frequencies, depend on the mesh.", "Tunnelling between branches is in the conductivity, and is left out of the shares of the heat and of the medians.", "The heat capacity and the diffusivity too are the vibrations' alone.", "Wavevectors q are in the reciprocal axes of the conventional cell.", "The remaining notes are on the crystal's structure and ground state.", "r²SCAN can choose the wrong magnetic order, or give one to a crystal that really has none."], "caution": "The crystal's structure or ground state is in some doubt; see the notes after the results.", "values": {"conductivity_W_per_m_K": 6.6, "conductivity_by_axis_W_per_m_K": {"a": 7.0, "b": 7.0, "c": 5.8}, "isotopically_pure_conductivity_W_per_m_K": 6.7, "conductivity_in_100_nm_grains_W_per_m_K": 4.4, "conductivity_by_axis_within_one_100_nm_grain_W_per_m_K": {"a": 4.7, "b": 4.7, "c": 4.0}, "frequency_below_which_heat_is_carried_in_100_nm_grains_cm-1": {"50%": 74, "90%": 163}, "percent_of_heat_by_the_lowest_three_branches_in_100_nm_grains": 61, "lattice_thermal_diffusivity_mm2_per_s": 2.3, "isochoric_heat_capacity_MJ_per_m3_K": 2.93, "heat_carriers": {"median_free_path_nm": 41, "median_speed_km_per_s": 2.7, "median_lifetime_ps": 11, "percent_of_heat_capacity_that_carries_half_the_heat": 0.88}, "frequency_below_which_heat_is_carried_cm-1": {"50%": 60, "90%": 140}, "percent_of_heat_by_frequency_cm-1": {"0 to 40": 28, "40 to 60": 22, "60 to 80": 18, "80 to 100": 14, "100 to 120": 4, "120 to 140": 3, "140 to 160": 3, "160 to 180": 2, "180 to 200": 1, "over 200": 5}, "percent_of_heat_by_branch": {"1": 27, "2": 21, "3": 24, "4": 7, "5": 5, "6": 2, "7 to 54": 14}, "modes_that_carry_the_most_heat": [{"branch": 3, "at": "q = (1/9, 0, 0)", "equivalent_wavevectors": 6, "frequency_cm-1": 47, "speed_km_per_s": 5.6, "lifetime_ps": 26, "percent_of_heat": 6.9}, {"branch": 1, "at": "q = (1/9, 0, 1/5)", "equivalent_wavevectors": 12, "frequency_cm-1": 26, "speed_km_per_s": 2.6, "lifetime_ps": 72, "percent_of_heat": 6.8}, {"branch": 3, "at": "q = (1/9, 0, 1/5)", "equivalent_wavevectors": 12, "frequency_cm-1": 62, "speed_km_per_s": 5.4, "lifetime_ps": 11, "percent_of_heat": 4.6}, {"branch": 2, "at": "q = (1/9, 0, 1/5)", "equivalent_wavevectors": 12, "frequency_cm-1": 32, "speed_km_per_s": 3.3, "lifetime_ps": 28, "percent_of_heat": 4.2}, {"branch": 2, "at": "q = (1/9, 0, 0)", "equivalent_wavevectors": 6, "frequency_cm-1": 28, "speed_km_per_s": 3.4, "lifetime_ps": 40, "percent_of_heat": 3.9}, {"branch": 1, "at": "q = (1/9, 0, 0)", "equivalent_wavevectors": 6, "frequency_cm-1": 21, "speed_km_per_s": 2.5, "lifetime_ps": 66, "percent_of_heat": 3.6}, {"branch": 3, "at": "q = (0, 0, 1/5)", "equivalent_wavevectors": 2, "frequency_cm-1": 33, "speed_km_per_s": 4.4, "lifetime_ps": 47, "percent_of_heat": 2.5}, {"branch": 1, "at": "q = (1/9, 0, 2/5)", "equivalent_wavevectors": 12, "frequency_cm-1": 39, "speed_km_per_s": 2.7, "lifetime_ps": 26, "percent_of_heat": 2.1}], "heat_capacity_weighted_anharmonic_linewidth_percent_of_frequency": 2.1, "cubic_forces_at_classical_thermal_displacements_percent_of_harmonic": 22, "four_phonon_percent_of_heat_carrying_phonons_scattering": 7, "tunnelling_percent_of_conductivity": 6}, "structure": {"cell": {"a": 5.219, "c": 9.154}, "sites": [["Mg", "2c", "1/3", "2/3", 0.25], ["Zn", "2d", "2/3", "1/3", 0.25], ["Pd", "2b", 0, 0, 0], ["F", "12i", 0.0061, 0.3524, 0.1341]], "relaxed_in": "r²SCAN", "starting_structure": "a calculated one from the Alexandria database"}, "ground_state": {"method": "r²SCAN", "program": "dft", "energy_above_hull_meV_per_atom": 30, "magnetic_order": "antiferromagnetic"}, "notes_on_the_results": {"notes": ["The conductivity would be 7% higher without four-phonon scattering, and unchanged in the relaxation-time approximation.", "Our own correction for the longest sound waves, which phono3py's mesh samples poorly, gives 14% of the conductivity.", "The grains' walls are taken to scatter every phonon. The conductivity in grains includes 0.41 W/(m K) of tunnelling, which was calculated again with the walls' scattering added to the modes' widths. The values by axis within one grain include tunnelling.", "Tunnelling isn't calculated again for the mean values without four-phonon scattering and with one isotope of each element, but is held at 0.41 W/(m K).", "By the fitted force constants, the lowest optical mode at Γ is 105 cm⁻¹, moving the atoms mostly along c, with 76% of its kinetic energy on Zn and 22% on F; and the lowest mode of the waves that double the cell, at A, is 58 cm⁻¹, moving the atoms mostly perpendicular to c, with 38% of its kinetic energy on F, 32% on Pd and 22% on Zn. A mode can be low because its atoms are heavy, so these shares needn't show which atom is held most loosely.", "A separate calculation of its harmonic spectrum, by frozen waves, found no imaginary mode at its own wavevectors.", "The remaining notes are on the crystal's structure and ground state.", "Without a U, the gap in r²SCAN of a compound with moments on an open d shell can be several times too narrow."]}, "run_times": {"this_property": ["Drawing of randomly displaced supercells: 2 s on 4 vCPUs (Intel Xeon).", "r²SCAN single point, 82 runs (spin-polarised): from 9 s (54 atoms, 6 k-points) to 50 s (90 atoms, 2×2×2 k-mesh) on 16 vCPUs (AMD EPYC), summing to 28 min.", "PBEsol+U single point (18 atoms, 48 k-points, spin-polarised): 9 s on 4 vCPUs (AMD EPYC).", "PBEsol+U single point (18 atoms, 196 k-points, spin-polarised): 9 s on 16 vCPUs (AMD EPYC).", "PBEsol+U relaxation (18 atoms, 48 k-points, spin-polarised, 5 steps): 9 s on 16 vCPUs (AMD EPYC).", "PBEsol+U single point with band energies, 2 runs (18 atoms, 196 k-points, spin-polarised): 12 s (bands at 34 k-points) and 18 s (bands at 73 k-points) on 16 vCPUs (AMD EPYC).", "PBEsol+U DFPT permittivity and Born charges with their ground state (18 atoms, 75 k-points, further k-points of its own for the field's response, spin-polarised): 28 s on 16 vCPUs (AMD EPYC).", "phono3py and FourPhonon, phonon Boltzmann transport with three-phonon scattering and randomly sampled four-phonon processes, after a fit of force constants to given forces (18 atoms, 405 three-phonon q-points): 3.5 min on 16 vCPUs (AMD EPYC).", "Together these used 8.7 vCPU-hours."]}}